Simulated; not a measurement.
{"formula": "C24H21F2NO3", "space_group": "P1", "property": "electric field gradients and quadrupole couplings", "method": {"name": "r²SCAN+rVV10", "program": "dft", "known_error": "In our tests on 74 crystals, 83 quadrupole couplings of various elements lay typically 10% from the measured ones, and within 25% four times in five, though small ones can be far off."}, "notes": ["The gradients are for atoms at rest. Vzz is the tensor's principal value of largest size. A coupling is the size of eQVzz/h, for the isotope's tabulated quadrupole moment Q (Stone, IAEA, INDC(NDS)-0833, 2021). A site's number counts its element's sites in the structure's order.", "Our tests had no ²H, and no ¹⁴N in a molecule. Where water or a CH₃, NH₃ or NH₄ group turns, a measured coupling is an average, and can be far smaller.", "The remaining notes are on the crystal's structure and ground state.", "In a crystal of molecules, the gap in r²SCAN+rVV10 was typically 35 to 45% narrower than by G₀W₀ in our tests."], "caution": "Some of these results are doubtful; see the notes after them.", "structure": {"cell": {"a": 5.932, "b": 7.43, "c": 11.054, "alpha": 72.11, "beta": 88.83, "gamma": 87.02}, "sites": [["C", "1a", 0, 0, 0], ["C", "1a", 0.0102, 0.6118, 0.2632], ["C", "1a", 0.0716, 0.6303, 0.4749], ["C", "1a", 0.1461, 0.5779, 0.3694], ["C", "1a", 0.1777, 0.77, 0.8589], ["C", "1a", 0.2022, 0.3619, 0.66], ["C", "1a", 0.2121, 0.9083, 0.0293], ["C", "1a", 0.2165, 0.5727, 0.5915], ["C", "1a", 0.2481, 0.1284, 0.3119], ["C", "1a", 0.2639, 0.4273, 0.8643], ["C", "1a", 0.2725, 0.6406, 0.7868], ["C", "1a", 0.3, 0.7956, 0.9584], ["C", "1a", 0.3138, 0.0677, 0.4384], ["C", "1a", 0.3446, 0.308, 0.779], ["C", "1a", 0.3868, 0.2417, 0.2179], ["C", "1a", 0.4108, 0.3739, 0.9815], ["C", "1a", 0.5201, 0.1205, 0.4689], ["C", "1a", 0.5941, 0.2929, 0.252], ["C", "1a", 0.6608, 0.2319, 0.3787], ["C", "1a", 0.7219, 0.7574, 0.3661], ["C", "1a", 0.8004, 0.7012, 0.2644], ["C", "1a", 0.8591, 0.7204, 0.4725], ["C", "1a", 0.8778, 0.9784, 0.8997], ["C", "1a", 0.9659, 0.863, 0.8306], ["H", "1a", 0.0658, 0.5725, 0.1805], ["H", "1a", 0.025, 0.3316, 0.6838], ["H", "1a", 0.087, 0.4013, 0.8913], ["H", "1a", 0.0878, 0.0875, 0.2855], ["H", "1a", 0.1384, 0.271, 0.0863], ["H", "1a", 0.2087, -0.0206, 0.5122], ["H", "1a", 0.2587, 0.2818, 0.5965], ["H", "1a", 0.312, 0.5085, 0.3702], ["H", "1a", 0.3071, 0.9248, 0.1075], ["H", "1a", 0.335, 0.1576, 0.83], ["H", "1a", 0.394, 0.6024, 0.5641], ["H", "1a", 0.4508, 0.6699, 0.762], ["H", "1a", 0.4673, 0.7286, 0.9806], ["H", "1a", 0.5218, 0.3358, 0.7536], ["H", "1a", 0.5567, 0.8282, 0.3613], ["H", "1a", 0.7001, 0.3826, 0.1804], ["H", "1a", 0.7127, 0.0493, 0.877], ["H", "1a", 0.8198, 0.272, 0.4069], ["H", "1a", 0.7898, 0.193, 0.0335], ["H", "1a", 0.801, 0.7619, 0.554], ["H", "1a", 0.8688, 0.8459, 0.7534], ["O", "1a", 0.1439, 0.6791, 0.6738], ["O", "1a", 0.6182, 0.3869, 0.9723], ["O", "1a", 0.9189, 0.1072, 0.0732], ["N", "1a", 0.3001, 0.3073, 0.0935], ["F", "1a", 0.5867, 0.0603, 0.592], ["F", "1a", 0.6656, 0.7344, 0.1621]], "relaxed_in": "r²SCAN+rVV10", "starting_structure": "a measured one from the Crystallography Open Database"}, "values": {"sites": {"C1": {"Vzz_1e21_V_per_m2": -3.62, "asymmetry": 0.2}, "C2": {"Vzz_1e21_V_per_m2": 2.34, "asymmetry": 0.2}, "C3": {"Vzz_1e21_V_per_m2": 2.47, "asymmetry": 0.34}, "C4": {"Vzz_1e21_V_per_m2": 2.7, "asymmetry": 0.05}, "C5": {"Vzz_1e21_V_per_m2": 2.09, "asymmetry": 0.6}, "C6": {"Vzz_1e21_V_per_m2": -0.58, "asymmetry": 0.68}, "C7": {"Vzz_1e21_V_per_m2": 2.06, "asymmetry": 0.24}, "C8": {"Vzz_1e21_V_per_m2": 3.57, "asymmetry": 0.06}, "C9": {"Vzz_1e21_V_per_m2": 2.49, "asymmetry": 0.18}, "C10": {"Vzz_1e21_V_per_m2": -0.65, "asymmetry": 0.9}, "C11": {"Vzz_1e21_V_per_m2": 3.37, "asymmetry": 0.31}, "C12": {"Vzz_1e21_V_per_m2": 2.79, "asymmetry": 0.02}, "C13": {"Vzz_1e21_V_per_m2": 2.46, "asymmetry": 0.17}, "C14": {"Vzz_1e21_V_per_m2": 0.97, "asymmetry": 0.83}, "C15": {"Vzz_1e21_V_per_m2": -2.79, "asymmetry": 0.09}, "C16": {"Vzz_1e21_V_per_m2": 3.58, "asymmetry": 0.63}, "C17": {"Vzz_1e21_V_per_m2": -4.31, "asymmetry": 0.95}, "C18": {"Vzz_1e21_V_per_m2": 2.59, "asymmetry": 0.27}, "C19": {"Vzz_1e21_V_per_m2": 2.41, "asymmetry": 0.12}, "C20": {"Vzz_1e21_V_per_m2": 2.39, "asymmetry": 0.14}, "C21": {"Vzz_1e21_V_per_m2": -4.41, "asymmetry": 0.88}, "C22": {"Vzz_1e21_V_per_m2": 2.77, "asymmetry": 0.05}, "C23": {"Vzz_1e21_V_per_m2": 2.02, "asymmetry": 0.28}, "C24": {"Vzz_1e21_V_per_m2": 3.03, "asymmetry": 0.07}, "H1": {"Vzz_1e21_V_per_m2": 2.89, "asymmetry": 0.06, "isotope": "2H", "quadrupole_coupling_size_MHz": 0.2, "highest_NQR_line_MHz": 0.153}, "H2": {"Vzz_1e21_V_per_m2": 2.7, "asymmetry": 0.02, "isotope": "2H", "quadrupole_coupling_size_MHz": 0.187, "highest_NQR_line_MHz": 0.141}, "H3": {"Vzz_1e21_V_per_m2": 2.63, "asymmetry": 0.04, "isotope": "2H", "quadrupole_coupling_size_MHz": 0.182, "highest_NQR_line_MHz": 0.138}, "H4": {"Vzz_1e21_V_per_m2": 2.78, "asymmetry": 0.08, "isotope": "2H", "quadrupole_coupling_size_MHz": 0.192, "highest_NQR_line_MHz": 0.148}, "H5": {"Vzz_1e21_V_per_m2": 3.04, "asymmetry": 0.22, "isotope": "2H", "quadrupole_coupling_size_MHz": 0.21, "highest_NQR_line_MHz": 0.169}, "H6": {"Vzz_1e21_V_per_m2": 2.77, "asymmetry": 0.06, "isotope": "2H", "quadrupole_coupling_size_MHz": 0.191, "highest_NQR_line_MHz": 0.146}, "H7": {"Vzz_1e21_V_per_m2": 2.81, "asymmetry": 0.02, "isotope": "2H", "quadrupole_coupling_size_MHz": 0.194, "highest_NQR_line_MHz": 0.147}, "H8": {"Vzz_1e21_V_per_m2": 2.83, "asymmetry": 0.07, "isotope": "2H", "quadrupole_coupling_size_MHz": 0.196, "highest_NQR_line_MHz": 0.15}, "H9": {"Vzz_1e21_V_per_m2": 2.9, "asymmetry": 0.07, "isotope": "2H", "quadrupole_coupling_size_MHz": 0.2, "highest_NQR_line_MHz": 0.154}, "H10": {"Vzz_1e21_V_per_m2": 2.73, "asymmetry": 0.02, "isotope": "2H", "quadrupole_coupling_size_MHz": 0.189, "highest_NQR_line_MHz": 0.142}, "H11": {"Vzz_1e21_V_per_m2": 2.51, "asymmetry": 0.06, "isotope": "2H", "quadrupole_coupling_size_MHz": 0.174, "highest_NQR_line_MHz": 0.133}, "H12": {"Vzz_1e21_V_per_m2": 2.52, "asymmetry": 0.06, "isotope": "2H", "quadrupole_coupling_size_MHz": 0.174, "highest_NQR_line_MHz": 0.133}, "H13": {"Vzz_1e21_V_per_m2": 2.82, "asymmetry": 0.06, "isotope": "2H", "quadrupole_coupling_size_MHz": 0.195, "highest_NQR_line_MHz": 0.149}, "H14": {"Vzz_1e21_V_per_m2": 2.69, "asymmetry": 0.0, "isotope": "2H", "quadrupole_coupling_size_MHz": 0.186, "highest_NQR_line_MHz": 0.14}, "H15": {"Vzz_1e21_V_per_m2": 2.87, "asymmetry": 0.06, "isotope": "2H", "quadrupole_coupling_size_MHz": 0.198, "highest_NQR_line_MHz": 0.152}, "H16": {"Vzz_1e21_V_per_m2": 2.9, "asymmetry": 0.06, "isotope": "2H", "quadrupole_coupling_size_MHz": 0.2, "highest_NQR_line_MHz": 0.153}, "H17": {"Vzz_1e21_V_per_m2": 2.89, "asymmetry": 0.08, "isotope": "2H", "quadrupole_coupling_size_MHz": 0.2, "highest_NQR_line_MHz": 0.154}, "H18": {"Vzz_1e21_V_per_m2": 2.85, "asymmetry": 0.06, "isotope": "2H", "quadrupole_coupling_size_MHz": 0.197, "highest_NQR_line_MHz": 0.151}, "H19": {"Vzz_1e21_V_per_m2": 3.11, "asymmetry": 0.13, "isotope": "2H", "quadrupole_coupling_size_MHz": 0.215, "highest_NQR_line_MHz": 0.168}, "H20": {"Vzz_1e21_V_per_m2": 2.89, "asymmetry": 0.05, "isotope": "2H", "quadrupole_coupling_size_MHz": 0.2, "highest_NQR_line_MHz": 0.152}, "H21": {"Vzz_1e21_V_per_m2": 2.92, "asymmetry": 0.05, "isotope": "2H", "quadrupole_coupling_size_MHz": 0.202, "highest_NQR_line_MHz": 0.154}, "O1": {"Vzz_1e21_V_per_m2": -18.1, "asymmetry": 0.98, "isotope": "17O", "quadrupole_coupling_size_MHz": 11.2, "highest_NQR_line_MHz": 2.97}, "O2": {"Vzz_1e21_V_per_m2": -14.8, "asymmetry": 0.33, "isotope": "17O", "quadrupole_coupling_size_MHz": 9.19, "highest_NQR_line_MHz": 2.7}, "O3": {"Vzz_1e21_V_per_m2": 14.8, "asymmetry": 0.69, "isotope": "17O", "quadrupole_coupling_size_MHz": 9.14, "highest_NQR_line_MHz": 2.55}, "N": {"Vzz_1e21_V_per_m2": -6.36, "asymmetry": 0.49, "Vzz_axis": "at 84° to the line to its nearest atom, an H", "isotope": "14N", "quadrupole_coupling_size_MHz": 3.14, "highest_NQR_line_MHz": 2.74}, "F1": {"Vzz_1e21_V_per_m2": 27.5, "asymmetry": 0.17}, "F2": {"Vzz_1e21_V_per_m2": 27.2, "asymmetry": 0.16}}}, "ground_state": {"method": "r²SCAN+rVV10", "program": "dft", "energy_above_hull_meV_per_atom": 212, "magnetic_order": "none"}, "notes_on_the_results": {"notes": ["By Löwdin's projections, N's p orbital along the axis of Vzz holds 1.57 electrons, and the two across it 1.25 each on average. These counts move charge from anions to cations, so they compare only between sites with like neighbours, and to about 0.03 electron. In our tests such counts followed large changes of a gradient, but not always those of about 10%.", "Where the asymmetry is near 1, Vzz's sign and axis say little.", "The remaining notes are on the crystal's structure and ground state.", "Its volume ends 7% smaller than in the measured structure from which it began. The calculation leaves out thermal and zero-point expansion."]}, "run_times": {"this_property": ["r²SCAN+rVV10 single point with electric field gradients (51 atoms, 96 k-points): 32 s on 16 vCPUs (AMD EPYC).", "r²SCAN+rVV10 single point (51 atoms, 96 k-points): 53 s on 16 vCPUs (AMD EPYC).", "Together these used 23 vCPU-minutes."]}}